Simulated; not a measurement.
{"formula": "Zn4Ga9Al11", "space_group": "Cmmm", "property": "optical response and colour of a metal", "method": {"name": "r²SCAN", "program": "dft", "known_error": "In our tests on 21 metals, its reflectance near 633 nm missed the measured one by 4 percentage points in the median, but by 19 to 28 in copper, TiN and AuAl₂, and in an earlier test by 38 in VN."}, "notes": ["The spectrum is that of independent particles, without local fields or spin–orbit coupling. The free electrons' damping isn't calculated, but taken as 0.1 eV. The transitions between bands are smeared by 0.1 eV, and their lifetimes, which would smooth peaks and dips, are left out.", "A reflectance is a flat surface's at normal incidence, and the colour is that of its mirror reflection in daylight. They and ε are means over polarisations. The film is free-standing and has that mean ε, and the sunlight is AM1.5G. The sphere is far smaller than the wavelength, and a value for a range is a mean over photon energy. The dip is the lowest clear local minimum from 390 to 750 nm, and its place is only rough.", "The lowest plasmon is taken as the first energy at which ε₁ rises through zero with an ε₂ under 2, or under 5 if that zero is sharp. The strongest peak of energy loss can lie far higher. Over 8 eV ε₁ often grazes zero, so the plasmon can be many eV wide, and another zero could have counted. Its energy hasn't been tested against measurement."], "structure": {"cell": {"a": 12.621, "b": 16.572, "c": 3.825}, "sites": [["Zn", "8p", 0.1731, 0.0786, 0], ["Ga", "2a", 0, 0, 0], ["Ga", "8p", 0.1071, 0.4028, 0], ["Ga", "8p", 0.1184, 0.2277, 0], ["Al", "2c", 0.5, 0, 0.5], ["Al", "4h", 0.2857, 0, 0.5], ["Al", "4j", 0, 0.1277, 0.5], ["Al", "4j", 0, 0.3062, 0.5], ["Al", "8q", 0.2328, 0.3291, 0.5]], "relaxed_in": "r²SCAN", "starting_structure": "a calculated one from the Alexandria database"}, "values": {"unscreened_plasma_energy_of_free_electrons_eV": 7.92, "least_unscreened_plasma_energy_over_polarisations_eV": 7.14, "polarisation_of_plasmon_and_onset": "along c", "lowest_plasmon_eV": 14.4, "interband_onset_eV": null, "reflectance_percent": {"450 nm": 90, "550 nm": 89, "633 nm": 85, "650 nm": 85}, "permittivity_at_633_nm": {"ε1": -46, "ε2": 29}, "dip_in_reflectance": {"wavelength_nm": 660, "reflectance_percent": 85}, "interband_ε2": {"0.5 eV": 312, "0.75 eV": 165, "1 eV": 93, "1.25 eV": 61, "1.5 eV": 39, "2 eV": 28, "3 eV": 7.3, "5 eV": 1.4}, "plasmonic_quality_−ε1/ε2_at_633_nm": 1.6, "colour_CIELAB": {"L*": 95, "a*": -1, "b*": -1, "C*": 2}, "sunlight_absorbed_by_an_opaque_piece_percent": 10, "daylight_through_a_10_nm_film_percent": 8, "width_of_hyperbolic_range_eV": 0.0, "absorption_of_a_small_sphere_in_water_um2_per_um3": {"400 to 700 nm": 2.9, "700 to 1350 nm": 0.84}, "mean_interband_ε2_from_800_to_2500_nm": 117}, "ground_state": {"method": "r²SCAN", "program": "dft", "energy_above_hull_meV_per_atom": 112, "magnetic_order": "none"}, "notes_on_the_results": {"notes": ["The free electrons' plasma energy is 7.92 eV (7.6 along a, 7.1 along b and 9.0 along c). The plasmon is given for light polarised along c, where the crystal conducts best. With the transitions between bands, the lowest plasmon lies at 14.40 eV, where that polarisation's ε₁ rises through zero and ε₂, with the free electrons' part, is 0.17.", "For light polarised along c, the ε₂ of the transitions between bands is already over 1 at 0.3 eV, the lowest energy that is looked at, so no onset is given. A clear window, in which it stays under 1 just above the plasmon, is looked for only where the plasmon lies under 5 eV.", "At 633 nm, by axis, ε is −56 + 22i along a, −60 + 24i along b and −22 + 41i along c. Depending on the polarisation, it reflects 91% along a, 91% along b and 74% along c, a contrast of 17 points.", "The absorption of a small sphere of it in water has no strong, clear peak between 0.5 and 5 eV, but rises to 26 μm² per μm³ by 5 eV. The sphere's plasmon needs ε₁ near −3.5 and a small ε₂."]}, "run_times": {"this_property": ["r²SCAN single point with independent-particle optics (24 atoms, 168 k-points, 84-point k-mesh for the optics, 223 bands, k·p interpolation between the k-points): 1.7 min on 16 vCPUs (Intel Xeon)."]}}